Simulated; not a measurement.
{"formula": "C10H21NO3", "space_group": "P2_1", "property": "refractive index and optical absorption", "method": {"name": "r²SCAN+rVV10 by independent particles, moved to HSE06's gap, without excitons, local fields, phonons or spin–orbit coupling", "program": "dft", "known_error": "In our tests on three crystals of molecules or rare-gas atoms the refractive index was 6 to 9% too high, partly because their relaxed cells are denser than the measured ones."}, "notes": ["The onsets rest on HSE06's gap, which is too narrow in such crystals, and leave out excitons, which lower a real edge and so take back much of that error, or reverse it. In our two tests, that gap lay 0.3 and 0.4 eV above the measured edge of absorption.", "The remaining notes are on the crystal's structure and ground state.", "In a crystal of molecules, the gap in r²SCAN+rVV10 was typically 35 to 45% narrower than by G₀W₀ in our tests."], "values": {"refractive_index_at_long_wavelengths": 1.59, "electronic_permittivity": 2.51, "refractive_index_at_589_nm": 1.6, "refractive_index_at_589_nm_by_polarisation": {"at 3° from c": 1.59, "along b": 1.6, "nearly perpendicular to the bc plane": 1.6}, "birefringence_at_long_wavelengths": 0.015, "birefringence_at_589_nm": 0.015, "abbe_number": 74, "onset_of_direct_absorption_at_1_per_μm_eV": 6.83, "onset_above_band_gap_eV": 0.19, "onset_of_direct_absorption_at_10_per_μm_eV": 8.58, "direct_absorption_at_589_nm_per_μm": 0, "efficiency_of_an_ideal_solar_cell_0.5_μm_thick_by_direct_absorption_percent": 0.0}, "structure": {"cell": {"a": 8.648, "b": 7.829, "c": 8.504, "beta": 115.33}, "sites": [["C", "2a", 0.0005, 0, 0.1781], ["C", "2a", 0.0584, 0.5886, 0.6941], ["C", "2a", 0.0841, 0.0501, 0.4891], ["C", "2a", 0.1138, 0.3433, 0.8907], ["C", "2a", 0.1973, 0.9171, 0.4604], ["C", "2a", 0.2356, 0.5101, 0.7349], ["C", "2a", 0.2566, 0.9004, 0.0358], ["C", "2a", 0.2589, 0.8303, 0.203], ["C", "2a", 0.2851, 0.4102, 0.9048], ["C", "2a", 0.4369, 0.7723, 0.3283], ["H", "2a", 0.0066, 0.5816, 0.9283], ["H", "2a", 0.0318, 1.0032, 0.5773], ["H", "2a", 0.0678, 0.726, 0.7154], ["H", "2a", 0.0705, 0.2384, 0.7966], ["H", "2a", 0.1207, 0.2978, 0.0145], ["H", "2a", 0.1286, 0.9386, 0.9432], ["H", "2a", 0.1587, 0.1651, 0.5449], ["H", "2a", 0.148, 0.7873, 0.4501], ["H", "2a", 0.173, 0.721, 0.1773], ["H", "2a", 0.1905, 0.3214, 0.295], ["H", "2a", 0.2243, 0.4232, 0.6299], ["H", "2a", 0.259, 0.5049, 0.3567], ["H", "2a", 0.3008, 0.8008, -0.0251], ["H", "2a", 0.3308, 0.9177, 0.5545], ["H", "2a", 0.3301, 0.6063, 0.7422], ["H", "2a", 0.3423, 0.0098, 0.0635], ["H", "2a", 0.3421, 0.4946, 1.0181], ["H", "2a", 0.3769, 0.3078, 0.9226], ["H", "2a", 0.4537, 0.1359, 0.4531], ["H", "2a", 0.4946, 0.7109, 0.2498], ["H", "2a", 0.5162, 0.8834, 0.3917], ["O", "2a", 0.1538, 0.4406, 0.2926], ["O", "2a", 0.2757, 0.1179, 0.3008], ["O", "2a", 0.4274, 0.6567, 0.4512], ["N", "2a", 0.1895, 0.9655, 0.2852]], "relaxed_in": "r²SCAN+rVV10", "starting_structure": "a measured one from the Crystallography Open Database"}, "ground_state": {"method": "r²SCAN+rVV10", "program": "dft", "energy_above_hull_meV_per_atom": 155, "magnetic_order": "none"}, "notes_on_the_results": {"notes": ["Every transition is moved up by 1.25 eV, which makes the least direct gap 6.68 eV, as in HSE06. The band gap in HSE06 is 6.64 eV, and without phonons nothing is absorbed between the two.", "The transition across r²SCAN+rVV10's least direct gap, at Γ, is weak: its Kane energy 2|p|²/m is 0.08 eV, as a mean over polarisations. That is summed over the 2 transitions within about 0.03 eV of the lowest. The first transition at that point whose mean Kane energy is 1 eV or more lies 2.48 eV higher.", "Some polarisation reaches 1 per μm at 6.74 eV, and at 7.04 eV all of them do, a spread of 0.30 eV. The first polarisation lies at 51° from c and the last along b, 90° apart.", "The remaining notes are on the crystal's structure and ground state.", "Its volume ends 8% smaller than in the measured structure from which it began. The calculation leaves out thermal and zero-point expansion."]}, "run_times": {"this_property": ["HSE06 single point with band energies (70 atoms, 12 k-points, bands at 6 k-points): 46 s on 16 vCPUs (Intel Xeon).", "r²SCAN+rVV10 single point with independent-particle optics (70 atoms, 36 k-points, 18-point k-mesh for the optics, 228 bands, k·p interpolation between the k-points): 61 s on 16 vCPUs (Intel Xeon).", "r²SCAN+rVV10 single point with independent-particle optics (70 atoms, 36 k-points, 1 k-point for the optics, 103 empty bands): 71 s on 16 vCPUs (Intel Xeon).", "Together these used 47 vCPU-minutes."]}}